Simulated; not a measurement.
{"formula": "Sr2MoO4", "space_group": "Pbca", "property": "a calculation that gave no result", "of": {"calculation": "the spins' linear response", "settings": {"transition": "Néel", "functional": "r2SCAN"}}, "method": {"name": "the spins' linear response, for the crystal as relaxed in r²SCAN+U (U = 2.7 eV on Mo)", "program": "dft"}, "notes": ["The remaining notes are on the crystal's structure and ground state.", "The crystal's structure is within 0.1 Å of space group Cmce.", "The gap in r²SCAN+U may be too narrow, but a U on Mo or W can also open a gap in a crystal that is really a metal.", "r²SCAN+U can choose the wrong magnetic order, or give one to a crystal that really has none."], "caution": "The crystal's structure or ground state is in some doubt; see the notes after the results.", "structure": {"cell": {"a": 5.646, "b": 12.471, "c": 5.756}, "sites": [["Sr", "8c", -0.0004, 0.1442, 0.4887], ["Mo", "4a", 0, 0, 0], ["O", "8c", -0.0011, 0.6621, 0.4638], ["O", "8c", 0.2452, 0.5112, 0.7448]], "relaxed_in": "r²SCAN+U (U = 2.7 eV on Mo)", "starting_structure": "a calculated one from the Alexandria database"}, "ground_state": {"method": "r²SCAN+U", "program": "dft", "energy_above_hull_meV_per_atom": 0, "magnetic_order": "antiferromagnetic"}, "notes_on_the_results": {"notes": ["The calculation in r²SCAN gave no ordering temperature. The response leaves out the U with which the crystal was relaxed. In this calculation its electrons settled in a metallic state, which is probably not their lowest, so there are no values.", "The remaining notes are on the crystal's structure and ground state.", "Against the structure on which the magnetic orders were first compared, the lowest one's relaxation strains the crystal by up to 1.9% and shifts atoms by up to 0.06 Å."]}, "run_times": {"this_calculation": ["r²SCAN single point (28 atoms, 48 k-points, spin-polarised, light settings): 27 s on 16 vCPUs (AMD EPYC)."]}}